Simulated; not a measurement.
{"formula": "MgV5O10", "space_group": "P1", "property": "refractive index and optical absorption", "method": {"name": "r²SCAN+U by independent particles, moved to HSE06's gap, without excitons, local fields, phonons or spin–orbit coupling", "program": "dft", "known_error": "We have no test on magnets, and in our tests on 54 other crystals with direct gaps over 1.2 eV, it missed the refractive index measured below the gap by 3% on average."}, "notes": ["HSE06 can hold up moments and open a false gap in a compound that is really a metal, as many with one d electron or a mixed valence are.", "The onsets share the error of HSE06's gap. In our tests on seven magnetic oxides of Ti or V, HSE06's gap was 0.9 to 2.2 eV wider than the measured one.", "Coordinates of k are in the reciprocal axes of the conventional cell.", "The remaining notes are on the crystal's structure and ground state.", "In our tests on oxides, the gap in r²SCAN with a U missed measured ones by 0.5 eV on average, and was about as often too wide as too narrow.", "r²SCAN+U can choose the wrong magnetic order, or give one to a crystal that really has none."], "caution": "Some of these results are doubtful; see the notes after them.", "values": {"refractive_index_at_long_wavelengths": 2.51, "electronic_permittivity": 6.35, "refractive_index_at_589_nm": 2.99, "refractive_index_at_589_nm_by_polarisation": {"at 38° from b": 2.27, "at 25° from a": 2.71, "at 49° from c": 3.95}, "birefringence_at_long_wavelengths": 0.564, "birefringence_at_589_nm": 1.679, "abbe_number": null, "onset_of_direct_absorption_at_1_per_μm_eV": 1.88, "onset_above_band_gap_eV": 0.17, "onset_of_direct_absorption_at_10_per_μm_eV": 1.93, "direct_absorption_at_589_nm_per_μm": 18, "efficiency_of_an_ideal_solar_cell_0.5_μm_thick_by_direct_absorption_percent": 22.6}, "structure": {"cell": {"a": 5.267, "b": 5.523, "c": 7.22, "alpha": 78.64, "beta": 69.79, "gamma": 62.59}, "sites": [["Mg", "1a", 0, 0, 0], ["V", "1a", 0.1408, 0.5162, 0.8215], ["V", "1a", 0.4001, 0.0612, 0.2261], ["V", "1a", 0.5473, 0.557, 0.0556], ["V", "1a", 0.7141, 0.5426, 0.6037], ["V", "1a", 0.832, 0.0342, 0.4527], ["O", "1a", 0.0336, 0.2451, 0.4356], ["O", "1a", 0.2005, 0.8476, 0.2256], ["O", "1a", 0.3011, 0.2998, 0.0416], ["O", "1a", 0.3668, 0.7194, 0.8391], ["O", "1a", 0.5135, 0.3274, 0.625], ["O", "1a", 0.6008, 0.816, 0.4351], ["O", "1a", 0.6705, 0.2284, 0.2254], ["O", "1a", 0.7626, 0.771, 0.0335], ["O", "1a", 0.9016, 0.3361, 0.8277], ["O", "1a", 0.9427, 0.7607, 0.6206]], "relaxed_in": "r²SCAN+U (U = 1 eV on V)", "starting_structure": "a calculated one from the Materials Project"}, "ground_state": {"method": "r²SCAN+U", "program": "dft", "energy_above_hull_meV_per_atom": 68, "magnetic_order": "ferromagnetic"}, "notes_on_the_results": {"notes": ["Every transition is moved up by 1.12 eV, which makes the least direct gap 1.88 eV, as in HSE06. The band gap in HSE06 is 1.70 eV, and without phonons nothing is absorbed between the two.", "The transition across r²SCAN+U's least direct gap, at a point near k = (0.33, −0.3, 0.32), is weak: its Kane energy 2|p|²/m is 0.09 eV, as a mean over polarisations. No transition at that point up to 3.0 eV higher has a mean Kane energy of 1 eV. But absorption is strong just above that gap, so the transition across the least direct gap doesn't describe the edge.", "The polarisations' onsets lie close together: their spread, from where one reaches 1 per μm to where all do, is 0.02 eV.", "Up to 9 eV, the mean ε₂, smoothed, has peaks of 5.8 at 2.1 eV, 5.0 at 5.9 eV and 5.8 at 8.3 eV.", "Light of 589 nm lies above the direct gap, so the index there is the real part of a complex one, which we haven't tested and which can change fast with the wavelength. The mean index doesn't rise from 656 nm to 486, where it is 3.46 and 2.38, so it has no Abbe number.", "The mean indices, the absorption, its onsets and the efficiency are from n and k averaged over the three principal polarisations, whose permittivities are the eigenvalues of the complex tensor. The electronic permittivity is the mean of those eigenvalues in the static limit, and so needn't be the mean index squared. At 589 nm the three polarisations have indices of 2.27, 2.74 and 3.97, and coefficients 4πk/λ of 6.2, 3.5 and 43 per μm. The principal polarisations aren't all linear here, so their indices differ from those of linear ones, which give the birefringence. Where the polarisations differ much, a real film or powder can be far from their mean, depending on its grains' size and orientation.", "Sunlight (AM1.5G) offers 22.4 mA/cm² above the band gap of 1.70 eV, of which a film 500 nm thick on a mirror, with no reflection at its front, absorbs 17.6 by direct transitions. With only the radiative loss of a perfect absorber with that gap, a film's efficiency would be 22.6%. That is as uncertain as the absorption near the edge.", "The shift exceeds the gap that it corrects, so the strength of the absorption near the edge is uncertain. Where that absorption is strong, the index is uncertain too, even at long wavelengths. In a magnet one shift for all transitions is crude, and those within an ion's own shell, which colour many such crystals, are missing."]}, "run_times": {"this_property": ["HSE06 single point with band energies (16 atoms, 48 k-points, bands at 8 k-points, spin-polarised): 1.7 min on 16 vCPUs (AMD EPYC).", "r²SCAN+U single point with independent-particle optics, 2 runs (16 atoms, 320 k-points, spin-polarised): 2.7 min (1 k-point for the optics, 46 empty bands) and 18 min (67 empty bands) on 16 vCPUs (AMD EPYC).", "Together these used 5.9 vCPU-hours."]}}